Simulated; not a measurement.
{"material": "amorphous Ho₀.₇Ti₀.₃O₁.₂N₀.₃ on GaN", "family": "amorphous insulators on GaN and silicon carbide", "design": {"channel": "GaN", "host": "Ho", "guest": "Ti", "share": 0.3, "nitrogen": 0.2}, "what": "one cell of amorphous Ho₀.₇Ti₀.₃O₁.₂N₀.₃", "formula": "Ho28Ti12N12O48", "method": "Quenched from the melt with the learned potential PET-MAD, which also gave the vibrations, and relaxed with its cell in r²SCAN (our DFT code). The gap with vibrations is from one snapshot, so its difference from the gap at rest is noisy. A gap is at Γ. It passes over one filled level for every 20 anions, and up to as many empty ones that are spread over fewer than ten atoms. The optical permittivity is from r²SCAN in VASP.", "check_against_measurements": {"summary": "Barriers for holes were compared with 18 photoemission values from three groups, mostly of simple oxides on GaN. A change of insulator within one group's values was 0.63 eV off, against 1.03 eV for predicting no change, but among the metal oxides alone it was hardly better than predicting no change. Barriers for electrons failed the same check (1.6 eV off, no better than no change), and oxynitrides, the interface's own dipole and the other properties are unchecked.", "properties": {"barrier for holes": {"bar": "missed, with an error in a change of 0.63 eV, where 0.5 was allowed and predicting no change gives 1.03", "least_change_taken_as_resolved": "0.65 eV"}}, "failed": {"barrier for electrons": "an error in a change of 1.63 eV, against a bar of 0.50 and 1.60 for predicting no change"}}, "known_limit": "Against 12 measured cases on GaN and SiC, ten of this method's conduction edges were within about 0.8 eV, as often high as low. MgO's was about 3 eV too low, and that of an oxide of Al and Ti 1.5 eV too high. So a change in the barrier for electrons between insulators was no better than predicting none. Where our DFT code holds a lanthanide's 4f shell in the core, it uses pslibrary's PAW files with an added f projector. That projector was set by agreement with VASP, so a repeat in VASP isn't wholly independent.", "caveats": ["The learned potential treated Ho as Y. DFT has Ho with its 4f shell in the core, so the edges leave out any 4f levels.", "By our own rule, a cell is partly crystallised if its cations' strongest Bragg peak is over half a perfect crystal's. Glassy ones have 0.15 to 0.4 of it, and some lie between.", "The hybrid's gaps of these glasses can miss those of real films by about 2 eV either way. Silica's is 9.9 eV against a measured 8.9 (Afanas'ev and Stesmans, 2000), and MgO's barriers on GaN are 2.3 eV for holes and 0.1 for electrons, against a measured 1.2 and 2.8 (Supardan and colleagues, 2019)."], "quench_ps": 13.8, "partly_crystallised": false, "density_g_cm3": 7.195, "optical_permittivity_zz": 4.365, "gap_ev": {"r2scan": 2.75, "hse06": 3.764, "dielectric_dependent_pbe0": 4.346, "dielectric_dependent_pbe0_with_vibrations": 4.401}, "cations": {"Ho": {"anions_around": 6.429, "median_bond_angstrom": 2.307}, "Ti": {"anions_around": 4.917, "median_bond_angstrom": 1.909}}, "largest_force_left_ev_angstrom": 0.046, "structure_from_learned_potential": {"lattice_angstrom": [[11.327, 0.0, 0.0], [0.0, 11.327, 0.0], [0.0, 0.0, 11.327]], "sites_fractional": [["Ho", 0.0015, 0.8521, 0.1787], ["Ho", 0.4364, 0.9513, 0.605], ["Ho", 0.1992, 0.2689, 0.8934], ["Ti", 0.267, 0.7516, 0.176], ["Ho", 0.1086, 0.0997, 0.6585], ["O", 0.7936, 0.4732, 0.3211], ["N", 0.6082, 0.2856, 0.8105], ["Ho", 0.8011, 0.1352, 0.1845], ["O", 0.0594, 0.4541, 0.5276], ["O", 0.31, 0.5854, 0.2551], ["O", 0.9927, 0.2356, 0.8289], ["N", 0.6315, 0.2443, 0.095], ["O", 0.5134, 0.4904, 0.054], ["Ho", 0.643, 0.4323, 0.1889], ["O", 0.1428, 0.4289, 0.0069], ["O", 0.3045, 0.1052, 0.9318], ["O", 0.288, 0.3917, 0.4296], ["O", 0.8901, 0.2441, 0.0511], ["Ti", 0.9719, 0.117, 0.9296], ["N", 0.4668, 0.3466, 0.2638], ["Ti", 0.7548, 0.9275, 0.9879], ["O", 0.9443, 0.2193, 0.2921], ["Ho", 0.9624, 0.8373, 0.7657], ["N", 0.4001, 0.1154, 0.332], ["Ho", 0.2564, 0.9256, 0.8752], ["O", 0.5965, 0.471, 0.4819], ["Ho", 0.783, 0.3035, 0.8986], ["Ho", 0.9604, 0.5348, 0.6879], ["O", 0.02, 0.4867, 0.2515], ["O", 0.285, 0.6042, 0.5159], ["O", 0.4371, 0.4228, 0.6658], ["O", 0.097, 0.152, 0.0324], ["O", 0.8237, 0.4958, 0.5571], ["Ti", 0.4453, 0.9558, 0.3353], ["N", 0.8731, 0.7286, 0.2826], ["Ho", 0.9098, 0.3389, 0.4564], ["Ho", 0.68, 0.7988, 0.2896], ["Ti", 0.8994, 0.5923, 0.1984], ["O", 0.7704, 0.2349, 0.5545], ["O", 0.0681, 0.9454, 0.5053], ["Ho", 0.1502, 0.5596, 0.3773], ["O", 0.1604, 0.5442, 0.7484], ["O", 0.5673, 0.1049, 0.6095], ["O", 0.379, 0.7769, 0.7243], ["O", 0.0081, 0.7209, 0.6075], ["Ho", 0.0453, 0.3205, 0.1457], ["Ho", 0.8962, 0.8239, 0.4801], ["Ho", 0.2453, 0.0823, 0.1379], ["O", 0.2933, 0.6487, 0.0429], ["O", 0.1946, 0.8704, 0.0826], ["Ho", 0.2478, 0.4174, 0.6189], ["O", 0.6108, 0.0133, 0.9519], ["N", 0.1198, 0.0095, 0.283], ["Ho", 0.7775, 0.6338, 0.9202], ["N", 0.8612, 0.9896, 0.3518], ["O", 0.209, 0.2523, 0.7044], ["O", 0.1446, 0.7804, 0.8255], ["O", 0.7254, 0.7178, 0.4704], ["O", 0.4359, 0.8473, 0.9584], ["Ho", 0.4335, 0.5325, 0.3983], ["Ho", 0.4944, 0.1884, 0.9454], ["Ti", 0.9996, 0.0787, 0.3793], ["N", 0.2345, 0.2769, 0.1961], ["O", 0.6076, 0.9932, 0.2215], ["O", 0.0233, 0.1823, 0.5068], ["O", 0.3725, 0.346, 0.9342], ["Ho", 0.703, 0.0334, 0.7394], ["Ti", 0.5423, 0.1858, 0.2256], ["Ho", 0.2107, 0.7133, 0.6529], ["Ti", 0.7275, 0.5565, 0.4484], ["O", 0.051, 0.0038, 0.8323], ["N", 0.1495, 0.7589, 0.3], ["O", 0.5714, 0.9244, 0.4357], ["O", 0.8849, 0.9795, 0.0759], ["N", 0.6617, 0.8205, 0.0766], ["O", 0.4194, 0.8365, 0.1964], ["O", 0.6732, 0.1984, 0.3254], ["O", 0.7931, 0.8403, 0.8632], ["O", 0.8123, 0.0903, 0.8857], ["Ho", 0.5033, 0.4577, 0.8415], ["Ho", 0.5072, 0.6746, 0.0731], ["Ho", 0.5935, 0.3038, 0.6126], ["Ti", 0.5072, 0.7825, 0.8199], ["N", 0.3349, 0.8935, 0.4397], ["O", 0.9481, 0.6601, 0.8373], ["O", 0.991, 0.6746, 0.0822], ["O", 0.7811, 0.5387, 0.0894], ["N", 0.5762, 0.6475, 0.8734], ["O", 0.8147, 0.4721, 0.8217], ["Ho", 0.7105, 0.0717, 0.4637], ["Ho", 0.3268, 0.4408, 0.1068], ["O", 0.2672, 0.9901, 0.6904], ["Ho", 0.1183, 0.6172, 0.9378], ["Ti", 0.5284, 0.9406, 0.0787], ["Ti", 0.3325, 0.2718, 0.3257], ["Ti", 0.1789, 0.8987, 0.3916], ["O", 0.5804, 0.8906, 0.7282], ["O", 0.4432, 0.0811, 0.107], ["O", 0.5805, 0.6252, 0.2686], ["O", 0.8305, 0.9464, 0.6233]]}, "structure_after_r2scan": {"lattice_angstrom": [[11.291, -0.022, 0.024], [-0.022, 10.956, 0.154], [0.024, 0.154, 11.435]], "sites_fractional": [["Ho", 0.0028, 0.851, 0.1706], ["Ho", 0.4357, 0.9683, 0.6042], ["Ho", 0.1988, 0.2891, 0.8783], ["Ti", 0.2632, 0.7476, 0.1696], ["Ho", 0.105, 0.1056, 0.6676], ["O", 0.8021, 0.476, 0.3406], ["N", 0.6163, 0.241, 0.7952], ["Ho", 0.7984, 0.1361, 0.184], ["O", 0.0608, 0.4457, 0.5217], ["O", 0.3148, 0.5862, 0.2516], ["O", 0.0097, 0.226, 0.8114], ["N", 0.6318, 0.2538, 0.0804], ["O", 0.5215, 0.497, 0.0589], ["Ho", 0.6439, 0.4384, 0.2096], ["O", 0.149, 0.4257, 0.0158], ["O", 0.2969, 0.1031, 0.9125], ["O", 0.3035, 0.4002, 0.4357], ["O", 0.8959, 0.2355, 0.0465], ["Ti", 0.9783, 0.1171, 0.9273], ["N", 0.4614, 0.3471, 0.2515], ["Ti", 0.7594, 0.9325, 0.9834], ["O", 0.9385, 0.2209, 0.2924], ["Ho", 0.9612, 0.8233, 0.7727], ["N", 0.4031, 0.1093, 0.3335], ["Ho", 0.2516, 0.9145, 0.876], ["O", 0.5912, 0.4681, 0.4709], ["Ho", 0.7539, 0.2878, 0.9232], ["Ho", 0.9798, 0.5266, 0.6783], ["O", 0.0267, 0.4818, 0.2548], ["O", 0.2792, 0.6178, 0.5217], ["O", 0.4513, 0.4362, 0.6821], ["O", 0.1055, 0.163, 0.0231], ["O", 0.8157, 0.4678, 0.581], ["Ti", 0.4377, 0.9438, 0.3416], ["N", 0.8778, 0.7312, 0.2812], ["Ho", 0.9091, 0.3293, 0.461], ["Ho", 0.6899, 0.8011, 0.2921], ["Ti", 0.9072, 0.5909, 0.2034], ["O", 0.7679, 0.2077, 0.558], ["O", 0.0737, 0.9206, 0.4976], ["Ho", 0.1563, 0.5487, 0.3782], ["O", 0.1492, 0.4849, 0.7721], ["O", 0.5454, 0.1286, 0.5746], ["O", 0.3864, 0.7913, 0.7245], ["O", 0.0102, 0.7104, 0.6102], ["Ho", 0.0488, 0.3169, 0.1466], ["Ho", 0.8941, 0.826, 0.4924], ["Ho", 0.2443, 0.0816, 0.1282], ["O", 0.2937, 0.6472, 0.0376], ["O", 0.1904, 0.8747, 0.0734], ["Ho", 0.2677, 0.4278, 0.6262], ["O", 0.6181, 0.0243, 0.966], ["N", 0.1109, 0.0119, 0.2739], ["Ho", 0.7751, 0.6293, 0.9393], ["N", 0.8479, 0.9911, 0.3599], ["O", 0.2274, 0.2469, 0.6918], ["O", 0.1494, 0.7618, 0.8074], ["O", 0.7313, 0.7121, 0.4758], ["O", 0.437, 0.865, 0.9595], ["Ho", 0.4336, 0.5563, 0.3994], ["Ho", 0.4788, 0.1764, 0.9239], ["Ti", 0.9912, 0.0766, 0.376], ["N", 0.231, 0.2739, 0.2084], ["O", 0.6118, 0.0119, 0.2273], ["O", 0.0221, 0.1697, 0.5066], ["O", 0.3795, 0.3487, 0.9338], ["Ho", 0.7212, 0.0703, 0.7129], ["Ti", 0.5378, 0.193, 0.2046], ["Ho", 0.2151, 0.7721, 0.6228], ["Ti", 0.7323, 0.547, 0.4663], ["O", 0.0531, 0.9888, 0.8453], ["N", 0.1486, 0.7525, 0.2911], ["O", 0.567, 0.9135, 0.4378], ["O", 0.8825, 0.982, 0.0783], ["N", 0.661, 0.8262, 0.087], ["O", 0.4083, 0.844, 0.1975], ["O", 0.6745, 0.2317, 0.307], ["O", 0.8031, 0.8247, 0.88], ["O", 0.818, 0.0829, 0.8777], ["Ho", 0.529, 0.4697, 0.8555], ["Ho", 0.5017, 0.6832, 0.0735], ["Ho", 0.5935, 0.3138, 0.6158], ["Ti", 0.512, 0.8072, 0.8219], ["N", 0.3273, 0.8846, 0.4499], ["O", 0.9406, 0.626, 0.838], ["O", 0.9916, 0.6736, 0.0767], ["O", 0.7878, 0.5298, 0.1069], ["N", 0.5753, 0.669, 0.8833], ["O", 0.7248, 0.4671, 0.8575], ["Ho", 0.6748, 0.0871, 0.4342], ["Ho", 0.3335, 0.4368, 0.1052], ["O", 0.25, 0.9736, 0.6796], ["Ho", 0.1172, 0.6041, 0.9319], ["Ti", 0.5366, 0.9461, 0.0846], ["Ti", 0.3355, 0.2708, 0.3308], ["Ti", 0.176, 0.8954, 0.378], ["O", 0.5834, 0.9308, 0.7311], ["O", 0.4388, 0.0937, 0.0998], ["O", 0.5775, 0.6335, 0.2687], ["O", 0.8568, 0.9332, 0.6442]]}, "run_times": ["r²SCAN and HSE06 on the channel's crystal in our DFT code (4 atoms): 11 s on 16 vCPUs (Intel Xeon).", "melt, quench and vibrations of the glass with PET-MAD, 6 runs (100 atoms): 1,833 to 1,997 s each on 4 vCPUs (AMD EPYC).", "r²SCAN relaxation of the glass in our DFT code, 6 runs (100 atoms): 248 to 917 s each on 16 vCPUs (AMD EPYC, Intel Xeon).", "levels of the glass in our DFT code, once with HSE06 and twice with dielectric-dependent PBE0, 6 runs (100 atoms): 270 to 608 s each on 16 vCPUs (AMD EPYC, Intel Xeon).", "melt and quench of the insulator on the channel with PET-MAD, 10 runs (284 atoms): 1,240 to 1,895 s each on 16 vCPUs (AMD EPYC).", "r²SCAN relaxation of the stack in our DFT code, 10 runs (374 atoms): 400 to 1,281 s each on 16 vCPUs (AMD EPYC, Intel Xeon)."]}